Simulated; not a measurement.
{"series": "XPS shifts: oxygen vacancies in amorphous In–Ga–Zn oxide (In:Ga:Zn = 1:4:1)", "what_changes": "the site", "about": "These values are gathered from the members' own records, and the series may have further members that aren't given here. A pair of members is compared in the methods that have both. The methods disagree on it if two put it in opposite orders, each by more than any stated margin, and it's otherwise too close to tell if one is within that margin. Signs are counted likewise. A percentage is null where the mean size is within the margin. Agreement between methods doesn't show that they're right.", "quantities": [{"quantity": "the change from the perfect film in the mean initial-state shift of the O within 4 Å of the defect at charge 0, in eV", "methods_and_checks": ["Plane-wave PAW DFT in VASP 6.6.1, with the potentials In_d, Ga_d_GW, Zn, O and H, at 450 eV, in a periodic amorphous cell of about 72 metal atoms, made self-consistent at the one k-point (¼, ¼, ¼). Each run begins with a rough one in PBEsol, which in a charged cell gives a BRMIX warning, as it starts from neutral atoms. Every run is a single point at a structure that r²SCAN relaxed in our DFT code, in a cell that a learned potential had quenched. A defect's structure is a minimum from a search about one site. It needn't be the lowest there, nor its charge the stable one. The cell has one defect for about 100 O, and a uniform background cancels any charge. Its O are matched to the perfect film's by the least movement, which also names any vacant site, and a distance from the defect is from the nearest of that site and its H. r²SCAN and LAK are meta-GGAs, and HSE06 is a screened hybrid. A shift is a core electron's binding energy, as XPS sees it, less its element's mean in the perfect cell. An initial-state shift has no hole, and is that of the depth of r²SCAN's 1s level, for the metals too. A shift with the hole comes from the cost in total energy of taking an electron from one atom's O 1s, In 3d, Ga 2p or Zn 2p shell and out of the cell, while the valence electrons relax, without spin, and the atoms and the other core electrons are held. That cost less the 1s level's depth is set against its mean over eight O, or two atoms of that metal, drawn at random from the perfect cell, and the difference is added to the initial-state shift. A defect's cell is aligned with the perfect one on the levels of the half of the atoms that lie furthest from the defect. The atoms described are any hydroxyl's O, the nearest metal to any H on metal and, where electrons are trapped, the nearby metal or pair of metals whose spheres gain most s electrons in r²SCAN. Beside an H, those must also match the metals that hold the electrons in our DFT code. If that leaves no O or no metal, the most changed one is added, which is that within 4 Å whose 1s level the defect moves most, up or down. In, Ga and Zn count as bonded to O within 2.65, 2.35 and 2.5 Å, and to H within 2.45, 2.2 and 2.25, and H to O within 1.3. An initial-state shift can have the wrong sign beside a defect: in our first 450 or so defects, r²SCAN's hole added 0.4 to 1.0 eV at a hydroxyl, and took 0.3 to 1.0 eV from a metal with trapped electrons, 0.2 ± 0.1 from a hydride's metal and 0.1 ± 0.2 from an O beside a vacancy. Beside a charged defect that was alone, with no free carriers, the shifts would be roughly 0.2 eV higher for each positive charge and lower for each negative one, which can be 100% of them, and that isn't added. The few drawn atoms leave the zero of the shifts with a hole unsure by about 0.04 eV, or 8% of a shift of 0.5 eV. In five defects' cells, a cutoff of 600 eV or four k-points moved r²SCAN's shifts by at most 0.01 eV, or 2% of their mean size. Between gases, such shifts were within about 5% of those of PySCF with all electrons, though each metal had only two or three gases. No larger cell was tried, and no second code has repeated a film. Against hydroxyls' measured O 1s shifts in eight crystalline hydroxides and oxyhydroxides, r²SCAN's were 14% (0.16 eV) off on average, mostly too small, which passes our bar of 25%. LAK's and HSE06's were 12% off. In amorphous InGaZnO₄, ZnGa₂O₄ and ZnAl₂O₄, seven separations of O 1s from a metal's line, less the same in that metal's own oxide, were 92% (0.23 eV) off in r²SCAN, which misses that bar, though the sources themselves scatter by 0.1 to 0.3 eV. The shifts of metal–metal bonds in GaSe and InSe had the right sign and were 33% too small, but are too few for a test. No shift at a vacancy or a hydride was checked."], "members": [{"member": "cell 1, site 108", "r²SCAN": -0.01}, {"member": "cell 1, site 158", "r²SCAN": 0.01}, {"member": "cell 1, site 78", "note": "Its form leaves a lasting rearrangement of the film.", "r²SCAN": -0.06}, {"member": "cell 1, site 95", "r²SCAN": 0.02}, {"member": "cell 2, site 112", "r²SCAN": 0.01}, {"member": "cell 2, site 131", "r²SCAN": 0.0}, {"member": "cell 2, site 164", "r²SCAN": 0.01}, {"member": "cell 2, site 75", "r²SCAN": -0.01}, {"member": "cell 3, site 107", "r²SCAN": 0.02}, {"member": "cell 3, site 129", "r²SCAN": 0.02}, {"member": "cell 3, site 134", "note": "Its form is shallow in r²SCAN, and may ionise in a larger cell. Its form leaves a lasting rearrangement of the film.", "r²SCAN": -0.15}, {"member": "cell 3, site 72", "r²SCAN": -0.02}, {"member": "cell 4, site 108", "r²SCAN": 0.24}, {"member": "cell 4, site 112", "r²SCAN": -0.15}, {"member": "cell 4, site 149", "r²SCAN": 0.05}, {"member": "cell 4, site 159", "r²SCAN": 0.1}, {"member": "cell 5, site 133", "r²SCAN": -0.03}, {"member": "cell 5, site 136", "note": "Its form leaves a lasting rearrangement of the film.", "r²SCAN": -0.07}, {"member": "cell 5, site 144", "note": "Its form leaves a lasting rearrangement of the film.", "r²SCAN": 0.1}, {"member": "cell 5, site 85", "r²SCAN": 0.03}, {"member": "cell 6, site 126", "r²SCAN": 0.06}, {"member": "cell 6, site 131", "note": "Its form leaves a lasting rearrangement of the film.", "r²SCAN": -0.04}, {"member": "cell 6, site 136", "r²SCAN": -0.06}, {"member": "cell 6, site 145", "note": "Its form leaves a lasting rearrangement of the film.", "r²SCAN": 0.45}, {"member": "cell 7, site 128", "r²SCAN": 0.0}, {"member": "cell 7, site 161", "r²SCAN": 0.05}, {"member": "cell 7, site 170", "r²SCAN": 0.07}, {"member": "cell 7, site 89", "r²SCAN": 0.07}, {"member": "cell 8, site 169", "r²SCAN": 0.05}, {"member": "cell 8, site 73", "r²SCAN": 0.05}, {"member": "cell 8, site 82", "r²SCAN": -0.04}, {"member": "cell 8, site 91", "r²SCAN": 0.15}]}, {"quantity": "the change from the perfect film in the number of the cell's O with an initial-state shift of over +0.8 eV at charge 0", "methods_and_checks": ["Plane-wave PAW DFT in VASP 6.6.1, with the potentials In_d, Ga_d_GW, Zn, O and H, at 450 eV, in a periodic amorphous cell of about 72 metal atoms, made self-consistent at the one k-point (¼, ¼, ¼). Each run begins with a rough one in PBEsol, which in a charged cell gives a BRMIX warning, as it starts from neutral atoms. Every run is a single point at a structure that r²SCAN relaxed in our DFT code, in a cell that a learned potential had quenched. A defect's structure is a minimum from a search about one site. It needn't be the lowest there, nor its charge the stable one. The cell has one defect for about 100 O, and a uniform background cancels any charge. Its O are matched to the perfect film's by the least movement, which also names any vacant site, and a distance from the defect is from the nearest of that site and its H. r²SCAN and LAK are meta-GGAs, and HSE06 is a screened hybrid. A shift is a core electron's binding energy, as XPS sees it, less its element's mean in the perfect cell. An initial-state shift has no hole, and is that of the depth of r²SCAN's 1s level, for the metals too. A shift with the hole comes from the cost in total energy of taking an electron from one atom's O 1s, In 3d, Ga 2p or Zn 2p shell and out of the cell, while the valence electrons relax, without spin, and the atoms and the other core electrons are held. That cost less the 1s level's depth is set against its mean over eight O, or two atoms of that metal, drawn at random from the perfect cell, and the difference is added to the initial-state shift. A defect's cell is aligned with the perfect one on the levels of the half of the atoms that lie furthest from the defect. The atoms described are any hydroxyl's O, the nearest metal to any H on metal and, where electrons are trapped, the nearby metal or pair of metals whose spheres gain most s electrons in r²SCAN. Beside an H, those must also match the metals that hold the electrons in our DFT code. If that leaves no O or no metal, the most changed one is added, which is that within 4 Å whose 1s level the defect moves most, up or down. In, Ga and Zn count as bonded to O within 2.65, 2.35 and 2.5 Å, and to H within 2.45, 2.2 and 2.25, and H to O within 1.3. An initial-state shift can have the wrong sign beside a defect: in our first 450 or so defects, r²SCAN's hole added 0.4 to 1.0 eV at a hydroxyl, and took 0.3 to 1.0 eV from a metal with trapped electrons, 0.2 ± 0.1 from a hydride's metal and 0.1 ± 0.2 from an O beside a vacancy. Beside a charged defect that was alone, with no free carriers, the shifts would be roughly 0.2 eV higher for each positive charge and lower for each negative one, which can be 100% of them, and that isn't added. The few drawn atoms leave the zero of the shifts with a hole unsure by about 0.04 eV, or 8% of a shift of 0.5 eV. In five defects' cells, a cutoff of 600 eV or four k-points moved r²SCAN's shifts by at most 0.01 eV, or 2% of their mean size. Between gases, such shifts were within about 5% of those of PySCF with all electrons, though each metal had only two or three gases. No larger cell was tried, and no second code has repeated a film. Against hydroxyls' measured O 1s shifts in eight crystalline hydroxides and oxyhydroxides, r²SCAN's were 14% (0.16 eV) off on average, mostly too small, which passes our bar of 25%. LAK's and HSE06's were 12% off. In amorphous InGaZnO₄, ZnGa₂O₄ and ZnAl₂O₄, seven separations of O 1s from a metal's line, less the same in that metal's own oxide, were 92% (0.23 eV) off in r²SCAN, which misses that bar, though the sources themselves scatter by 0.1 to 0.3 eV. The shifts of metal–metal bonds in GaSe and InSe had the right sign and were 33% too small, but are too few for a test. No shift at a vacancy or a hydride was checked."], "members": [{"member": "cell 1, site 108", "r²SCAN": 0.0}, {"member": "cell 1, site 158", "r²SCAN": 0.0}, {"member": "cell 1, site 78", "note": "Its form leaves a lasting rearrangement of the film.", "r²SCAN": -1.0}, {"member": "cell 1, site 95", "r²SCAN": -1.0}, {"member": "cell 2, site 112", "r²SCAN": 1.0}, {"member": "cell 2, site 131", "r²SCAN": 1.0}, {"member": "cell 2, site 164", "r²SCAN": 0.0}, {"member": "cell 2, site 75", "r²SCAN": 0.0}, {"member": "cell 3, site 107", "r²SCAN": 1.0}, {"member": "cell 3, site 129", "r²SCAN": 0.0}, {"member": "cell 3, site 134", "note": "Its form is shallow in r²SCAN, and may ionise in a larger cell. Its form leaves a lasting rearrangement of the film.", "r²SCAN": 1.0}, {"member": "cell 3, site 72", "r²SCAN": 2.0}, {"member": "cell 4, site 108", "r²SCAN": -2.0}, {"member": "cell 4, site 112", "r²SCAN": -1.0}, {"member": "cell 4, site 149", "r²SCAN": 0.0}, {"member": "cell 4, site 159", "r²SCAN": 1.0}, {"member": "cell 5, site 133", "r²SCAN": 1.0}, {"member": "cell 5, site 136", "note": "Its form leaves a lasting rearrangement of the film.", "r²SCAN": 2.0}, {"member": "cell 5, site 144", "note": "Its form leaves a lasting rearrangement of the film.", "r²SCAN": 1.0}, {"member": "cell 5, site 85", "r²SCAN": 0.0}, {"member": "cell 6, site 126", "r²SCAN": 0.0}, {"member": "cell 6, site 131", "note": "Its form leaves a lasting rearrangement of the film.", "r²SCAN": -1.0}, {"member": "cell 6, site 136", "r²SCAN": 1.0}, {"member": "cell 6, site 145", "note": "Its form leaves a lasting rearrangement of the film.", "r²SCAN": 0.0}, {"member": "cell 7, site 128", "r²SCAN": -1.0}, {"member": "cell 7, site 161", "r²SCAN": 1.0}, {"member": "cell 7, site 170", "r²SCAN": 0.0}, {"member": "cell 7, site 89", "r²SCAN": -2.0}, {"member": "cell 8, site 169", "r²SCAN": 1.0}, {"member": "cell 8, site 73", "r²SCAN": 0.0}, {"member": "cell 8, site 82", "r²SCAN": 0.0}, {"member": "cell 8, site 91", "r²SCAN": 1.0}]}, {"quantity": "the change from the perfect film in the mean initial-state shift of the O within 4 Å of the defect at charge +2, in eV", "methods_and_checks": ["Plane-wave PAW DFT in VASP 6.6.1, with the potentials In_d, Ga_d_GW, Zn, O and H, at 450 eV, in a periodic amorphous cell of about 72 metal atoms, made self-consistent at the one k-point (¼, ¼, ¼). Each run begins with a rough one in PBEsol, which in a charged cell gives a BRMIX warning, as it starts from neutral atoms. Every run is a single point at a structure that r²SCAN relaxed in our DFT code, in a cell that a learned potential had quenched. A defect's structure is a minimum from a search about one site. It needn't be the lowest there, nor its charge the stable one. The cell has one defect for about 100 O, and a uniform background cancels any charge. Its O are matched to the perfect film's by the least movement, which also names any vacant site, and a distance from the defect is from the nearest of that site and its H. r²SCAN and LAK are meta-GGAs, and HSE06 is a screened hybrid. A shift is a core electron's binding energy, as XPS sees it, less its element's mean in the perfect cell. An initial-state shift has no hole, and is that of the depth of r²SCAN's 1s level, for the metals too. A shift with the hole comes from the cost in total energy of taking an electron from one atom's O 1s, In 3d, Ga 2p or Zn 2p shell and out of the cell, while the valence electrons relax, without spin, and the atoms and the other core electrons are held. That cost less the 1s level's depth is set against its mean over eight O, or two atoms of that metal, drawn at random from the perfect cell, and the difference is added to the initial-state shift. A defect's cell is aligned with the perfect one on the levels of the half of the atoms that lie furthest from the defect. The atoms described are any hydroxyl's O, the nearest metal to any H on metal and, where electrons are trapped, the nearby metal or pair of metals whose spheres gain most s electrons in r²SCAN. Beside an H, those must also match the metals that hold the electrons in our DFT code. If that leaves no O or no metal, the most changed one is added, which is that within 4 Å whose 1s level the defect moves most, up or down. In, Ga and Zn count as bonded to O within 2.65, 2.35 and 2.5 Å, and to H within 2.45, 2.2 and 2.25, and H to O within 1.3. An initial-state shift can have the wrong sign beside a defect: in our first 450 or so defects, r²SCAN's hole added 0.4 to 1.0 eV at a hydroxyl, and took 0.3 to 1.0 eV from a metal with trapped electrons, 0.2 ± 0.1 from a hydride's metal and 0.1 ± 0.2 from an O beside a vacancy. Beside a charged defect that was alone, with no free carriers, the shifts would be roughly 0.2 eV higher for each positive charge and lower for each negative one, which can be 100% of them, and that isn't added. The few drawn atoms leave the zero of the shifts with a hole unsure by about 0.04 eV, or 8% of a shift of 0.5 eV. In five defects' cells, a cutoff of 600 eV or four k-points moved r²SCAN's shifts by at most 0.01 eV, or 2% of their mean size. Between gases, such shifts were within about 5% of those of PySCF with all electrons, though each metal had only two or three gases. No larger cell was tried, and no second code has repeated a film. Against hydroxyls' measured O 1s shifts in eight crystalline hydroxides and oxyhydroxides, r²SCAN's were 14% (0.16 eV) off on average, mostly too small, which passes our bar of 25%. LAK's and HSE06's were 12% off. In amorphous InGaZnO₄, ZnGa₂O₄ and ZnAl₂O₄, seven separations of O 1s from a metal's line, less the same in that metal's own oxide, were 92% (0.23 eV) off in r²SCAN, which misses that bar, though the sources themselves scatter by 0.1 to 0.3 eV. The shifts of metal–metal bonds in GaSe and InSe had the right sign and were 33% too small, but are too few for a test. No shift at a vacancy or a hydride was checked."], "members": [{"member": "cell 1, site 108", "r²SCAN": -0.02}, {"member": "cell 1, site 158", "r²SCAN": 0.36}, {"member": "cell 1, site 78", "note": "Its form leaves a lasting rearrangement of the film.", "r²SCAN": 0.11}, {"member": "cell 1, site 95", "note": "Its form leaves a lasting rearrangement of the film.", "r²SCAN": 0.36}, {"member": "cell 2, site 112"}, {"member": "cell 2, site 131", "note": "Its form leaves a lasting rearrangement of the film.", "r²SCAN": 0.34}, {"member": "cell 2, site 164", "r²SCAN": 0.36}, {"member": "cell 2, site 75"}, {"member": "cell 3, site 107"}, {"member": "cell 3, site 129", "note": "Its form leaves a lasting rearrangement of the film.", "r²SCAN": 0.08}, {"member": "cell 3, site 134", "note": "Its form leaves a lasting rearrangement of the film."}, {"member": "cell 3, site 72", "note": "Its form leaves a lasting rearrangement of the film."}, {"member": "cell 4, site 108", "note": "Its form leaves a lasting rearrangement of the film."}, {"member": "cell 4, site 112", "note": "Its form leaves a lasting rearrangement of the film."}, {"member": "cell 4, site 149", "note": "Its form leaves a lasting rearrangement of the film.", "r²SCAN": 0.15}, {"member": "cell 4, site 159", "note": "Its form leaves a lasting rearrangement of the film."}, {"member": "cell 5, site 133"}, {"member": "cell 5, site 136", "r²SCAN": 0.03}, {"member": "cell 5, site 144", "note": "Its form leaves a lasting rearrangement of the film. Its form lies over another that a wider search found at its site.", "r²SCAN": 0.25}, {"member": "cell 5, site 144, from a later search"}, {"member": "cell 5, site 85", "r²SCAN": 0.35}, {"member": "cell 6, site 126", "note": "Its form leaves a lasting rearrangement of the film. Its form lies over another that a wider search found at its site."}, {"member": "cell 6, site 131", "note": "Its form leaves a lasting rearrangement of the film.", "r²SCAN": 0.11}, {"member": "cell 6, site 136", "note": "Its form leaves a lasting rearrangement of the film.", "r²SCAN": 0.09}, {"member": "cell 6, site 145", "note": "Its form leaves a lasting rearrangement of the film.", "r²SCAN": 0.2}, {"member": "cell 7, site 128", "r²SCAN": 0.3}, {"member": "cell 7, site 161", "note": "Its form leaves a lasting rearrangement of the film.", "r²SCAN": 0.25}, {"member": "cell 7, site 170", "r²SCAN": 0.01}, {"member": "cell 7, site 89"}, {"member": "cell 8, site 169", "note": "Its form leaves a lasting rearrangement of the film.", "r²SCAN": -0.04}, {"member": "cell 8, site 73", "r²SCAN": 0.23}, {"member": "cell 8, site 82", "note": "Its form lies over another that a wider search found at its site.", "r²SCAN": 0.08}, {"member": "cell 8, site 82, from a later search", "note": "Its form leaves a lasting rearrangement of the film.", "r²SCAN": 0.08}, {"member": "cell 8, site 91"}]}, {"quantity": "the change from the perfect film in the number of the cell's O with an initial-state shift of over +0.8 eV at charge +2", "methods_and_checks": ["Plane-wave PAW DFT in VASP 6.6.1, with the potentials In_d, Ga_d_GW, Zn, O and H, at 450 eV, in a periodic amorphous cell of about 72 metal atoms, made self-consistent at the one k-point (¼, ¼, ¼). Each run begins with a rough one in PBEsol, which in a charged cell gives a BRMIX warning, as it starts from neutral atoms. Every run is a single point at a structure that r²SCAN relaxed in our DFT code, in a cell that a learned potential had quenched. A defect's structure is a minimum from a search about one site. It needn't be the lowest there, nor its charge the stable one. The cell has one defect for about 100 O, and a uniform background cancels any charge. Its O are matched to the perfect film's by the least movement, which also names any vacant site, and a distance from the defect is from the nearest of that site and its H. r²SCAN and LAK are meta-GGAs, and HSE06 is a screened hybrid. A shift is a core electron's binding energy, as XPS sees it, less its element's mean in the perfect cell. An initial-state shift has no hole, and is that of the depth of r²SCAN's 1s level, for the metals too. A shift with the hole comes from the cost in total energy of taking an electron from one atom's O 1s, In 3d, Ga 2p or Zn 2p shell and out of the cell, while the valence electrons relax, without spin, and the atoms and the other core electrons are held. That cost less the 1s level's depth is set against its mean over eight O, or two atoms of that metal, drawn at random from the perfect cell, and the difference is added to the initial-state shift. A defect's cell is aligned with the perfect one on the levels of the half of the atoms that lie furthest from the defect. The atoms described are any hydroxyl's O, the nearest metal to any H on metal and, where electrons are trapped, the nearby metal or pair of metals whose spheres gain most s electrons in r²SCAN. Beside an H, those must also match the metals that hold the electrons in our DFT code. If that leaves no O or no metal, the most changed one is added, which is that within 4 Å whose 1s level the defect moves most, up or down. In, Ga and Zn count as bonded to O within 2.65, 2.35 and 2.5 Å, and to H within 2.45, 2.2 and 2.25, and H to O within 1.3. An initial-state shift can have the wrong sign beside a defect: in our first 450 or so defects, r²SCAN's hole added 0.4 to 1.0 eV at a hydroxyl, and took 0.3 to 1.0 eV from a metal with trapped electrons, 0.2 ± 0.1 from a hydride's metal and 0.1 ± 0.2 from an O beside a vacancy. Beside a charged defect that was alone, with no free carriers, the shifts would be roughly 0.2 eV higher for each positive charge and lower for each negative one, which can be 100% of them, and that isn't added. The few drawn atoms leave the zero of the shifts with a hole unsure by about 0.04 eV, or 8% of a shift of 0.5 eV. In five defects' cells, a cutoff of 600 eV or four k-points moved r²SCAN's shifts by at most 0.01 eV, or 2% of their mean size. Between gases, such shifts were within about 5% of those of PySCF with all electrons, though each metal had only two or three gases. No larger cell was tried, and no second code has repeated a film. Against hydroxyls' measured O 1s shifts in eight crystalline hydroxides and oxyhydroxides, r²SCAN's were 14% (0.16 eV) off on average, mostly too small, which passes our bar of 25%. LAK's and HSE06's were 12% off. In amorphous InGaZnO₄, ZnGa₂O₄ and ZnAl₂O₄, seven separations of O 1s from a metal's line, less the same in that metal's own oxide, were 92% (0.23 eV) off in r²SCAN, which misses that bar, though the sources themselves scatter by 0.1 to 0.3 eV. The shifts of metal–metal bonds in GaSe and InSe had the right sign and were 33% too small, but are too few for a test. No shift at a vacancy or a hydride was checked."], "members": [{"member": "cell 1, site 108", "r²SCAN": 2.0}, {"member": "cell 1, site 158", "r²SCAN": 1.0}, {"member": "cell 1, site 78", "note": "Its form leaves a lasting rearrangement of the film.", "r²SCAN": -1.0}, {"member": "cell 1, site 95", "note": "Its form leaves a lasting rearrangement of the film.", "r²SCAN": 1.0}, {"member": "cell 2, site 112", "r²SCAN": 4.0}, {"member": "cell 2, site 131", "note": "Its form leaves a lasting rearrangement of the film.", "r²SCAN": 0.0}, {"member": "cell 2, site 164", "r²SCAN": 1.0}, {"member": "cell 2, site 75", "r²SCAN": 1.0}, {"member": "cell 3, site 107", "r²SCAN": 1.0}, {"member": "cell 3, site 129", "note": "Its form leaves a lasting rearrangement of the film.", "r²SCAN": 0.0}, {"member": "cell 3, site 134", "note": "Its form leaves a lasting rearrangement of the film.", "r²SCAN": 0.0}, {"member": "cell 3, site 72", "note": "Its form leaves a lasting rearrangement of the film.", "r²SCAN": 2.0}, {"member": "cell 4, site 108", "note": "Its form leaves a lasting rearrangement of the film.", "r²SCAN": 1.0}, {"member": "cell 4, site 112", "note": "Its form leaves a lasting rearrangement of the film.", "r²SCAN": 4.0}, {"member": "cell 4, site 149", "note": "Its form leaves a lasting rearrangement of the film.", "r²SCAN": 2.0}, {"member": "cell 4, site 159", "note": "Its form leaves a lasting rearrangement of the film.", "r²SCAN": -2.0}, {"member": "cell 5, site 133", "r²SCAN": -1.0}, {"member": "cell 5, site 136", "r²SCAN": 0.0}, {"member": "cell 5, site 144", "note": "Its form leaves a lasting rearrangement of the film. Its form lies over another that a wider search found at its site.", "r²SCAN": 0.0}, {"member": "cell 5, site 144, from a later search", "r²SCAN": 3.0}, {"member": "cell 5, site 85", "r²SCAN": 0.0}, {"member": "cell 6, site 126", "note": "Its form leaves a lasting rearrangement of the film. Its form lies over another that a wider search found at its site.", "r²SCAN": 0.0}, {"member": "cell 6, site 131", "note": "Its form leaves a lasting rearrangement of the film.", "r²SCAN": -1.0}, {"member": "cell 6, site 136", "note": "Its form leaves a lasting rearrangement of the film.", "r²SCAN": 4.0}, {"member": "cell 6, site 145", "note": "Its form leaves a lasting rearrangement of the film.", "r²SCAN": 1.0}, {"member": "cell 7, site 128", "r²SCAN": 0.0}, {"member": "cell 7, site 161", "note": "Its form leaves a lasting rearrangement of the film.", "r²SCAN": 2.0}, {"member": "cell 7, site 170", "r²SCAN": 2.0}, {"member": "cell 7, site 89", "r²SCAN": 1.0}, {"member": "cell 8, site 169", "note": "Its form leaves a lasting rearrangement of the film.", "r²SCAN": 2.0}, {"member": "cell 8, site 73", "r²SCAN": 1.0}, {"member": "cell 8, site 82", "note": "Its form lies over another that a wider search found at its site.", "r²SCAN": 3.0}, {"member": "cell 8, site 82, from a later search", "note": "Its form leaves a lasting rearrangement of the film.", "r²SCAN": 3.0}, {"member": "cell 8, site 91", "r²SCAN": 2.0}]}, {"quantity": "the Ga 2p shift of the most changed metal within 4 Å at charge +2, with the hole, in eV", "methods_and_checks": ["Plane-wave PAW DFT in VASP 6.6.1, with the potentials In_d, Ga_d_GW, Zn, O and H, at 450 eV, in a periodic amorphous cell of about 72 metal atoms, made self-consistent at the one k-point (¼, ¼, ¼). Each run begins with a rough one in PBEsol, which in a charged cell gives a BRMIX warning, as it starts from neutral atoms. Every run is a single point at a structure that r²SCAN relaxed in our DFT code, in a cell that a learned potential had quenched. A defect's structure is a minimum from a search about one site. It needn't be the lowest there, nor its charge the stable one. The cell has one defect for about 100 O, and a uniform background cancels any charge. Its O are matched to the perfect film's by the least movement, which also names any vacant site, and a distance from the defect is from the nearest of that site and its H. r²SCAN and LAK are meta-GGAs, and HSE06 is a screened hybrid. A shift is a core electron's binding energy, as XPS sees it, less its element's mean in the perfect cell. An initial-state shift has no hole, and is that of the depth of r²SCAN's 1s level, for the metals too. A shift with the hole comes from the cost in total energy of taking an electron from one atom's O 1s, In 3d, Ga 2p or Zn 2p shell and out of the cell, while the valence electrons relax, without spin, and the atoms and the other core electrons are held. That cost less the 1s level's depth is set against its mean over eight O, or two atoms of that metal, drawn at random from the perfect cell, and the difference is added to the initial-state shift. A defect's cell is aligned with the perfect one on the levels of the half of the atoms that lie furthest from the defect. The atoms described are any hydroxyl's O, the nearest metal to any H on metal and, where electrons are trapped, the nearby metal or pair of metals whose spheres gain most s electrons in r²SCAN. Beside an H, those must also match the metals that hold the electrons in our DFT code. If that leaves no O or no metal, the most changed one is added, which is that within 4 Å whose 1s level the defect moves most, up or down. In, Ga and Zn count as bonded to O within 2.65, 2.35 and 2.5 Å, and to H within 2.45, 2.2 and 2.25, and H to O within 1.3. An initial-state shift can have the wrong sign beside a defect: in our first 450 or so defects, r²SCAN's hole added 0.4 to 1.0 eV at a hydroxyl, and took 0.3 to 1.0 eV from a metal with trapped electrons, 0.2 ± 0.1 from a hydride's metal and 0.1 ± 0.2 from an O beside a vacancy. Beside a charged defect that was alone, with no free carriers, the shifts would be roughly 0.2 eV higher for each positive charge and lower for each negative one, which can be 100% of them, and that isn't added. The few drawn atoms leave the zero of the shifts with a hole unsure by about 0.04 eV, or 8% of a shift of 0.5 eV. In five defects' cells, a cutoff of 600 eV or four k-points moved r²SCAN's shifts by at most 0.01 eV, or 2% of their mean size. Between gases, such shifts were within about 5% of those of PySCF with all electrons, though each metal had only two or three gases. No larger cell was tried, and no second code has repeated a film. Against hydroxyls' measured O 1s shifts in eight crystalline hydroxides and oxyhydroxides, r²SCAN's were 14% (0.16 eV) off on average, mostly too small, which passes our bar of 25%. LAK's and HSE06's were 12% off. In amorphous InGaZnO₄, ZnGa₂O₄ and ZnAl₂O₄, seven separations of O 1s from a metal's line, less the same in that metal's own oxide, were 92% (0.23 eV) off in r²SCAN, which misses that bar, though the sources themselves scatter by 0.1 to 0.3 eV. The shifts of metal–metal bonds in GaSe and InSe had the right sign and were 33% too small, but are too few for a test. No shift at a vacancy or a hydride was checked."], "members": [{"member": "cell 1, site 108, Ga 30 (4 O)", "HSE06": 0.73}, {"member": "cell 1, site 158, Ga 55 (4 O)", "r²SCAN": 0.89, "LAK": 0.89, "HSE06": 0.96}, {"member": "cell 1, site 78, Ga 30 (4 O)", "note": "Its form leaves a lasting rearrangement of the film."}, {"member": "cell 1, site 95, Ga 50 (4 O)", "note": "Its form leaves a lasting rearrangement of the film.", "r²SCAN": 0.53, "HSE06": 0.58}, {"r²SCAN": 0.77, "LAK": 0.82, "HSE06": 0.81}, {"member": "cell 2, site 131, Ga 50 (5 O)", "note": "Its form leaves a lasting rearrangement of the film.", "r²SCAN": 0.1, "HSE06": 0.1}, {"LAK": 0.4}, {"member": "cell 3, site 129, Ga 39 (4 O)", "note": "Its form leaves a lasting rearrangement of the film.", "r²SCAN": 0.35, "LAK": 0.38}, {"member": "cell 3, site 72, Ga 54 (4 O)", "note": "Its form leaves a lasting rearrangement of the film.", "r²SCAN": 0.36, "LAK": 0.36, "HSE06": 0.4}, {"note": "Its form leaves a lasting rearrangement of the film."}, {"member": "cell 5, site 144, from a later search, Ga 17 (3 O)", "r²SCAN": 1.36, "LAK": 1.34, "HSE06": 1.49}, {"member": "cell 5, site 85, Ga 16 (4 O)", "r²SCAN": 0.09, "LAK": 0.08, "HSE06": 0.07}, {"member": "cell 6, site 131, Ga 44 (4 O)", "note": "Its form leaves a lasting rearrangement of the film.", "r²SCAN": 0.46, "LAK": 0.48, "HSE06": 0.51}, {"member": "cell 6, site 136, Ga 57 (4 O)", "note": "Its form leaves a lasting rearrangement of the film.", "r²SCAN": -0.33, "LAK": -0.34, "HSE06": -0.33}, {"member": "cell 6, site 145, Ga 21 (5 O)", "note": "Its form leaves a lasting rearrangement of the film.", "r²SCAN": 0.29, "LAK": 0.34, "HSE06": 0.32}, {"member": "cell 7, site 128, Ga 34 (4 O)", "r²SCAN": 0.34, "LAK": 0.31, "HSE06": 0.36}, {"member": "cell 7, site 161, Ga 50 (4 O)", "note": "Its form leaves a lasting rearrangement of the film.", "r²SCAN": 0.45, "LAK": 0.45, "HSE06": 0.47}, {"member": "cell 7, site 89, Ga 55 (4 O)", "r²SCAN": 0.78, "LAK": 0.8, "HSE06": 0.86}, {"member": "cell 8, site 82, Ga 59 (4 O)", "note": "Its form lies over another that a wider search found at its site.", "LAK": 0.38}, {"member": "cell 8, site 82, from a later search, Ga 40 (4 O)", "note": "Its form leaves a lasting rearrangement of the film.", "LAK": 0.23, "HSE06": 0.29}]}, {"quantity": "the Ga 2p shift of a metal with a share of the trapped electrons at charge 0, with the hole, in eV", "methods_and_checks": ["Plane-wave PAW DFT in VASP 6.6.1, with the potentials In_d, Ga_d_GW, Zn, O and H, at 450 eV, in a periodic amorphous cell of about 72 metal atoms, made self-consistent at the one k-point (¼, ¼, ¼). Each run begins with a rough one in PBEsol, which in a charged cell gives a BRMIX warning, as it starts from neutral atoms. Every run is a single point at a structure that r²SCAN relaxed in our DFT code, in a cell that a learned potential had quenched. A defect's structure is a minimum from a search about one site. It needn't be the lowest there, nor its charge the stable one. The cell has one defect for about 100 O, and a uniform background cancels any charge. Its O are matched to the perfect film's by the least movement, which also names any vacant site, and a distance from the defect is from the nearest of that site and its H. r²SCAN and LAK are meta-GGAs, and HSE06 is a screened hybrid. A shift is a core electron's binding energy, as XPS sees it, less its element's mean in the perfect cell. An initial-state shift has no hole, and is that of the depth of r²SCAN's 1s level, for the metals too. A shift with the hole comes from the cost in total energy of taking an electron from one atom's O 1s, In 3d, Ga 2p or Zn 2p shell and out of the cell, while the valence electrons relax, without spin, and the atoms and the other core electrons are held. That cost less the 1s level's depth is set against its mean over eight O, or two atoms of that metal, drawn at random from the perfect cell, and the difference is added to the initial-state shift. A defect's cell is aligned with the perfect one on the levels of the half of the atoms that lie furthest from the defect. The atoms described are any hydroxyl's O, the nearest metal to any H on metal and, where electrons are trapped, the nearby metal or pair of metals whose spheres gain most s electrons in r²SCAN. Beside an H, those must also match the metals that hold the electrons in our DFT code. If that leaves no O or no metal, the most changed one is added, which is that within 4 Å whose 1s level the defect moves most, up or down. In, Ga and Zn count as bonded to O within 2.65, 2.35 and 2.5 Å, and to H within 2.45, 2.2 and 2.25, and H to O within 1.3. An initial-state shift can have the wrong sign beside a defect: in our first 450 or so defects, r²SCAN's hole added 0.4 to 1.0 eV at a hydroxyl, and took 0.3 to 1.0 eV from a metal with trapped electrons, 0.2 ± 0.1 from a hydride's metal and 0.1 ± 0.2 from an O beside a vacancy. Beside a charged defect that was alone, with no free carriers, the shifts would be roughly 0.2 eV higher for each positive charge and lower for each negative one, which can be 100% of them, and that isn't added. The few drawn atoms leave the zero of the shifts with a hole unsure by about 0.04 eV, or 8% of a shift of 0.5 eV. In five defects' cells, a cutoff of 600 eV or four k-points moved r²SCAN's shifts by at most 0.01 eV, or 2% of their mean size. Between gases, such shifts were within about 5% of those of PySCF with all electrons, though each metal had only two or three gases. No larger cell was tried, and no second code has repeated a film. Against hydroxyls' measured O 1s shifts in eight crystalline hydroxides and oxyhydroxides, r²SCAN's were 14% (0.16 eV) off on average, mostly too small, which passes our bar of 25%. LAK's and HSE06's were 12% off. In amorphous InGaZnO₄, ZnGa₂O₄ and ZnAl₂O₄, seven separations of O 1s from a metal's line, less the same in that metal's own oxide, were 92% (0.23 eV) off in r²SCAN, which misses that bar, though the sources themselves scatter by 0.1 to 0.3 eV. The shifts of metal–metal bonds in GaSe and InSe had the right sign and were 33% too small, but are too few for a test. No shift at a vacancy or a hydride was checked."], "members": [{"member": "cell 1, site 108, Ga 34 (3 O)", "HSE06": -0.1}, {"member": "cell 1, site 158, Ga 25 (3 O)", "r²SCAN": -0.06, "LAK": -0.04, "HSE06": -0.07}, {"member": "cell 1, site 158, Ga 55 (4 O)", "r²SCAN": -0.24, "LAK": -0.23, "HSE06": -0.25}, {"member": "cell 1, site 78, Ga 39 (3 O)", "note": "Its form leaves a lasting rearrangement of the film.", "LAK": 0.11, "HSE06": 0.15}, {"member": "cell 1, site 95, Ga 44 (3 O)", "r²SCAN": -0.94, "LAK": -0.98, "HSE06": -0.99}, {"member": "cell 1, site 95, Ga 50 (4 O)", "r²SCAN": -0.4}, {"HSE06": -0.15}, {"r²SCAN": -0.46, "HSE06": -0.49}, {"member": "cell 2, site 131, Ga 29 (3 O)", "r²SCAN": -0.36, "LAK": -0.4, "HSE06": -0.38}, {"member": "cell 2, site 164, Ga 13 (3 O)", "r²SCAN": -0.18}, {"member": "cell 2, site 164, Ga 52 (3 O)", "LAK": -0.17, "HSE06": -0.15}, {"member": "cell 2, site 75, Ga 27 (3 O)", "LAK": -0.47, "HSE06": -0.44}, {"member": "cell 2, site 75, Ga 46 (3 O)", "r²SCAN": -0.24}, {"r²SCAN": -0.49, "LAK": -0.49}, {"r²SCAN": -0.55, "LAK": -0.55, "HSE06": -0.58}, {"member": "cell 3, site 129, Ga 36 (3 O)", "r²SCAN": -0.78, "LAK": -0.73}, {"member": "cell 3, site 72, Ga 13 (3 O)", "r²SCAN": -0.35, "LAK": -0.36, "HSE06": -0.38}, {"member": "cell 3, site 72, Ga 47 (4 O)"}, {"member": "cell 4, site 108, Ga 21 (3 O)", "r²SCAN": -0.31, "LAK": -0.32, "HSE06": -0.34}, {"member": "cell 4, site 108, Ga 34 (3 O)", "r²SCAN": -0.05, "LAK": -0.05, "HSE06": -0.08}, {"LAK": -0.15, "HSE06": -0.18}, {"member": "cell 4, site 159, Ga 43 (3 O)", "r²SCAN": -0.17, "HSE06": -0.18}, {"r²SCAN": -0.76, "LAK": -0.78, "HSE06": -0.83}, {"LAK": -0.77, "HSE06": -0.81}, {"member": "cell 5, site 136, Ga 27 (3 O)", "note": "Its form leaves a lasting rearrangement of the film.", "r²SCAN": -0.46, "LAK": -0.51, "HSE06": -0.49}, {"member": "cell 5, site 144, Ga 21 (3 O)", "note": "Its form leaves a lasting rearrangement of the film.", "r²SCAN": -0.51, "LAK": -0.53, "HSE06": -0.55}, {"member": "cell 5, site 85, Ga 18 (4 O)", "LAK": -0.36}, {"member": "cell 6, site 131, Ga 44 (3 O)", "note": "Its form leaves a lasting rearrangement of the film.", "r²SCAN": -0.38, "HSE06": -0.4}, {"member": "cell 6, site 136, Ga 57 (3 O)", "LAK": -0.79, "HSE06": -0.78}, {"member": "cell 6, site 145, Ga 35 (3 O)", "note": "Its form leaves a lasting rearrangement of the film.", "r²SCAN": 0.15, "LAK": 0.16}, {"member": "cell 6, site 145, Ga 42 (3 O)", "note": "Its form leaves a lasting rearrangement of the film.", "r²SCAN": -0.1, "LAK": -0.11}, {"member": "cell 7, site 128, Ga 24 (3 O)", "HSE06": -0.47}, {"member": "cell 7, site 128, Ga 40 (3 O)", "LAK": -0.15, "HSE06": -0.16}, {"r²SCAN": -0.31, "LAK": -0.34, "HSE06": -0.33}, {"r²SCAN": -0.05, "LAK": -0.05, "HSE06": -0.05}, {"member": "cell 7, site 89, Ga 25 (4 O)", "r²SCAN": -0.25, "LAK": -0.23, "HSE06": -0.29}, {"member": "cell 7, site 89, Ga 30 (4 O)", "LAK": -0.4, "HSE06": -0.45}, {"member": "cell 8, site 169, Ga 58 (3 O)", "r²SCAN": -0.49, "LAK": -0.5}, {"member": "cell 8, site 73, Ga 43 (3 O)", "r²SCAN": -0.44, "LAK": -0.44, "HSE06": -0.44}, {"member": "cell 8, site 82, Ga 33 (3 O)", "HSE06": -0.44}, {"member": "cell 8, site 82, Ga 59 (3 O)", "r²SCAN": -0.4, "HSE06": -0.45}, {"member": "cell 8, site 91, Ga 19 (3 O)", "r²SCAN": 0.08, "LAK": 0.06, "HSE06": 0.09}]}, {"quantity": "the O 1s shift of the most changed O within 4 Å at charge +2, with the hole, in eV", "methods_and_checks": ["Plane-wave PAW DFT in VASP 6.6.1, with the potentials In_d, Ga_d_GW, Zn, O and H, at 450 eV, in a periodic amorphous cell of about 72 metal atoms, made self-consistent at the one k-point (¼, ¼, ¼). Each run begins with a rough one in PBEsol, which in a charged cell gives a BRMIX warning, as it starts from neutral atoms. Every run is a single point at a structure that r²SCAN relaxed in our DFT code, in a cell that a learned potential had quenched. A defect's structure is a minimum from a search about one site. It needn't be the lowest there, nor its charge the stable one. The cell has one defect for about 100 O, and a uniform background cancels any charge. Its O are matched to the perfect film's by the least movement, which also names any vacant site, and a distance from the defect is from the nearest of that site and its H. r²SCAN and LAK are meta-GGAs, and HSE06 is a screened hybrid. A shift is a core electron's binding energy, as XPS sees it, less its element's mean in the perfect cell. An initial-state shift has no hole, and is that of the depth of r²SCAN's 1s level, for the metals too. A shift with the hole comes from the cost in total energy of taking an electron from one atom's O 1s, In 3d, Ga 2p or Zn 2p shell and out of the cell, while the valence electrons relax, without spin, and the atoms and the other core electrons are held. That cost less the 1s level's depth is set against its mean over eight O, or two atoms of that metal, drawn at random from the perfect cell, and the difference is added to the initial-state shift. A defect's cell is aligned with the perfect one on the levels of the half of the atoms that lie furthest from the defect. The atoms described are any hydroxyl's O, the nearest metal to any H on metal and, where electrons are trapped, the nearby metal or pair of metals whose spheres gain most s electrons in r²SCAN. Beside an H, those must also match the metals that hold the electrons in our DFT code. If that leaves no O or no metal, the most changed one is added, which is that within 4 Å whose 1s level the defect moves most, up or down. In, Ga and Zn count as bonded to O within 2.65, 2.35 and 2.5 Å, and to H within 2.45, 2.2 and 2.25, and H to O within 1.3. An initial-state shift can have the wrong sign beside a defect: in our first 450 or so defects, r²SCAN's hole added 0.4 to 1.0 eV at a hydroxyl, and took 0.3 to 1.0 eV from a metal with trapped electrons, 0.2 ± 0.1 from a hydride's metal and 0.1 ± 0.2 from an O beside a vacancy. Beside a charged defect that was alone, with no free carriers, the shifts would be roughly 0.2 eV higher for each positive charge and lower for each negative one, which can be 100% of them, and that isn't added. The few drawn atoms leave the zero of the shifts with a hole unsure by about 0.04 eV, or 8% of a shift of 0.5 eV. In five defects' cells, a cutoff of 600 eV or four k-points moved r²SCAN's shifts by at most 0.01 eV, or 2% of their mean size. Between gases, such shifts were within about 5% of those of PySCF with all electrons, though each metal had only two or three gases. No larger cell was tried, and no second code has repeated a film. Against hydroxyls' measured O 1s shifts in eight crystalline hydroxides and oxyhydroxides, r²SCAN's were 14% (0.16 eV) off on average, mostly too small, which passes our bar of 25%. LAK's and HSE06's were 12% off. In amorphous InGaZnO₄, ZnGa₂O₄ and ZnAl₂O₄, seven separations of O 1s from a metal's line, less the same in that metal's own oxide, were 92% (0.23 eV) off in r²SCAN, which misses that bar, though the sources themselves scatter by 0.1 to 0.3 eV. The shifts of metal–metal bonds in GaSe and InSe had the right sign and were 33% too small, but are too few for a test. No shift at a vacancy or a hydride was checked."], "members": [{"member": "cell 1, site 108, O 141 (InGaZn)", "r²SCAN": -0.64}, {"member": "cell 1, site 158, O 162 (Ga3)", "r²SCAN": 0.23, "HSE06": 0.23}, {"member": "cell 1, site 78, O 143 (Ga3)", "note": "Its form leaves a lasting rearrangement of the film.", "r²SCAN": 0.17, "LAK": 0.16, "HSE06": 0.16}, {"member": "cell 1, site 95, O 152 (Ga3)", "note": "Its form leaves a lasting rearrangement of the film.", "r²SCAN": 0.88, "LAK": 0.87, "HSE06": 0.92}, {"LAK": 0.56, "HSE06": 0.56}, {"member": "cell 2, site 131, O 85 (InGa2)", "note": "Its form leaves a lasting rearrangement of the film."}, {"member": "cell 2, site 164, O 135 (InGa3)", "r²SCAN": 1.24, "LAK": 1.25, "HSE06": 1.28}, {"member": "cell 2, site 75, O 146 (In2Ga2)", "r²SCAN": 0.11, "LAK": 0.09}, {"member": "cell 3, site 129, O 117 (In2Ga2)", "note": "Its form leaves a lasting rearrangement of the film.", "r²SCAN": 0.04, "LAK": 0.08, "HSE06": 0.06}, {"member": "cell 3, site 134, O 102 (InGaZn)", "note": "Its form leaves a lasting rearrangement of the film.", "r²SCAN": 0.24, "LAK": 0.25}, {"member": "cell 3, site 72, O 132 (In2GaZn)", "note": "Its form leaves a lasting rearrangement of the film.", "r²SCAN": -0.11, "LAK": -0.11, "HSE06": -0.1}, {"member": "cell 4, site 108, O 97 (Ga3)", "note": "Its form leaves a lasting rearrangement of the film.", "r²SCAN": 0.62}, {"note": "Its form leaves a lasting rearrangement of the film."}, {"note": "Its form leaves a lasting rearrangement of the film.", "LAK": 0.25, "HSE06": 0.23}, {"member": "cell 4, site 159, O 119 (In3)", "note": "Its form leaves a lasting rearrangement of the film.", "r²SCAN": -0.08, "LAK": -0.06, "HSE06": -0.03}, {"member": "cell 5, site 136, O 102 (GaZn2)", "r²SCAN": -0.44, "LAK": -0.44, "HSE06": -0.47}, {"member": "cell 5, site 144, O 155 (InGa2)", "note": "Its form leaves a lasting rearrangement of the film. Its form lies over another that a wider search found at its site.", "r²SCAN": 0.02, "LAK": 0.05, "HSE06": 0.04}, {"r²SCAN": 0.82, "LAK": 0.82, "HSE06": 0.87}, {"member": "cell 5, site 85, O 113 (Ga3)", "r²SCAN": 0.53, "LAK": 0.58, "HSE06": 0.55}, {"note": "Its form leaves a lasting rearrangement of the film. Its form lies over another that a wider search found at its site.", "LAK": 0.4}, {"member": "cell 6, site 131, O 143 (GaZn2)", "note": "Its form leaves a lasting rearrangement of the film.", "r²SCAN": 0.23, "LAK": 0.23, "HSE06": 0.23}, {"member": "cell 6, site 136, O 86 (InGaZn)", "note": "Its form leaves a lasting rearrangement of the film.", "HSE06": -0.23}, {"member": "cell 6, site 145, O 117 (Ga3)", "note": "Its form leaves a lasting rearrangement of the film.", "r²SCAN": 0.08, "LAK": 0.08, "HSE06": 0.08}, {"member": "cell 7, site 128, O 84 (InGa2)", "r²SCAN": 0.55, "LAK": 0.57, "HSE06": 0.57}, {"member": "cell 7, site 161, O 138 (Ga3)", "note": "Its form leaves a lasting rearrangement of the film.", "r²SCAN": 0.7}, {"r²SCAN": -0.47, "LAK": -0.48, "HSE06": -0.48}, {"member": "cell 7, site 89, O 108 (GaZn2)", "r²SCAN": -0.15, "LAK": -0.16, "HSE06": -0.18}, {"member": "cell 8, site 169, O 127 (Ga3)", "note": "Its form leaves a lasting rearrangement of the film."}, {"member": "cell 8, site 73, O 131 (Ga3)", "r²SCAN": 0.63}, {"member": "cell 8, site 82, O 87 (Ga3)", "note": "Its form lies over another that a wider search found at its site.", "r²SCAN": 1.01, "LAK": 1.02, "HSE06": 1.04}, {"member": "cell 8, site 82, from a later search, O 166 (Ga3Zn)", "note": "Its form leaves a lasting rearrangement of the film.", "r²SCAN": 1.24, "LAK": 1.26, "HSE06": 1.3}, {"member": "cell 8, site 91, O 157 (Ga3Zn)", "HSE06": 0.7}]}, {"quantity": "the O 1s shift of the most changed O within 4 Å at charge 0, with the hole, in eV", "methods_and_checks": ["Plane-wave PAW DFT in VASP 6.6.1, with the potentials In_d, Ga_d_GW, Zn, O and H, at 450 eV, in a periodic amorphous cell of about 72 metal atoms, made self-consistent at the one k-point (¼, ¼, ¼). Each run begins with a rough one in PBEsol, which in a charged cell gives a BRMIX warning, as it starts from neutral atoms. Every run is a single point at a structure that r²SCAN relaxed in our DFT code, in a cell that a learned potential had quenched. A defect's structure is a minimum from a search about one site. It needn't be the lowest there, nor its charge the stable one. The cell has one defect for about 100 O, and a uniform background cancels any charge. Its O are matched to the perfect film's by the least movement, which also names any vacant site, and a distance from the defect is from the nearest of that site and its H. r²SCAN and LAK are meta-GGAs, and HSE06 is a screened hybrid. A shift is a core electron's binding energy, as XPS sees it, less its element's mean in the perfect cell. An initial-state shift has no hole, and is that of the depth of r²SCAN's 1s level, for the metals too. A shift with the hole comes from the cost in total energy of taking an electron from one atom's O 1s, In 3d, Ga 2p or Zn 2p shell and out of the cell, while the valence electrons relax, without spin, and the atoms and the other core electrons are held. That cost less the 1s level's depth is set against its mean over eight O, or two atoms of that metal, drawn at random from the perfect cell, and the difference is added to the initial-state shift. A defect's cell is aligned with the perfect one on the levels of the half of the atoms that lie furthest from the defect. The atoms described are any hydroxyl's O, the nearest metal to any H on metal and, where electrons are trapped, the nearby metal or pair of metals whose spheres gain most s electrons in r²SCAN. Beside an H, those must also match the metals that hold the electrons in our DFT code. If that leaves no O or no metal, the most changed one is added, which is that within 4 Å whose 1s level the defect moves most, up or down. In, Ga and Zn count as bonded to O within 2.65, 2.35 and 2.5 Å, and to H within 2.45, 2.2 and 2.25, and H to O within 1.3. An initial-state shift can have the wrong sign beside a defect: in our first 450 or so defects, r²SCAN's hole added 0.4 to 1.0 eV at a hydroxyl, and took 0.3 to 1.0 eV from a metal with trapped electrons, 0.2 ± 0.1 from a hydride's metal and 0.1 ± 0.2 from an O beside a vacancy. Beside a charged defect that was alone, with no free carriers, the shifts would be roughly 0.2 eV higher for each positive charge and lower for each negative one, which can be 100% of them, and that isn't added. The few drawn atoms leave the zero of the shifts with a hole unsure by about 0.04 eV, or 8% of a shift of 0.5 eV. In five defects' cells, a cutoff of 600 eV or four k-points moved r²SCAN's shifts by at most 0.01 eV, or 2% of their mean size. Between gases, such shifts were within about 5% of those of PySCF with all electrons, though each metal had only two or three gases. No larger cell was tried, and no second code has repeated a film. Against hydroxyls' measured O 1s shifts in eight crystalline hydroxides and oxyhydroxides, r²SCAN's were 14% (0.16 eV) off on average, mostly too small, which passes our bar of 25%. LAK's and HSE06's were 12% off. In amorphous InGaZnO₄, ZnGa₂O₄ and ZnAl₂O₄, seven separations of O 1s from a metal's line, less the same in that metal's own oxide, were 92% (0.23 eV) off in r²SCAN, which misses that bar, though the sources themselves scatter by 0.1 to 0.3 eV. The shifts of metal–metal bonds in GaSe and InSe had the right sign and were 33% too small, but are too few for a test. No shift at a vacancy or a hydride was checked."], "members": [{"member": "cell 1, site 108, O 171 (Ga2)", "r²SCAN": -0.46, "LAK": -0.44, "HSE06": -0.48}, {"member": "cell 1, site 158, O 141 (Ga3)"}, {"member": "cell 1, site 78, O 130 (In2GaZn)", "note": "Its form leaves a lasting rearrangement of the film.", "LAK": 0.18, "HSE06": 0.2}, {"member": "cell 1, site 95, O 111 (InGaZn)", "r²SCAN": -1.14, "LAK": -1.18, "HSE06": -1.2}, {"r²SCAN": -0.29, "LAK": -0.32, "HSE06": -0.3}, {"member": "cell 2, site 131, O 171 (InGa2Zn)", "r²SCAN": -0.23, "LAK": -0.24}, {"member": "cell 2, site 164, O 79 (InGa2)", "r²SCAN": 0.0, "LAK": -0.01, "HSE06": 0.0}, {"member": "cell 2, site 75, O 148 (Ga3)", "r²SCAN": -0.04, "LAK": -0.05, "HSE06": -0.06}, {"r²SCAN": 0.91, "LAK": 0.9, "HSE06": 0.94}, {"member": "cell 3, site 129, O 156 (InGa2)", "LAK": -0.25, "HSE06": -0.29}, {"member": "cell 3, site 134, O 77 (Ga3)", "note": "Its form is shallow in r²SCAN, and may ionise in a larger cell. Its form leaves a lasting rearrangement of the film.", "LAK": -0.76, "HSE06": -0.76}, {"member": "cell 3, site 72, O 154 (InGa2)", "r²SCAN": 0.16, "LAK": 0.15, "HSE06": 0.18}, {"member": "cell 4, site 108, O 80 (Ga3)", "r²SCAN": 0.83, "LAK": 0.88, "HSE06": 0.88}, {"LAK": -0.44}, {"r²SCAN": 0.25, "LAK": 0.24}, {"member": "cell 4, site 159, O 136 (InGa2)", "r²SCAN": 0.11, "LAK": 0.11}, {"r²SCAN": -0.5}, {"member": "cell 5, site 136, O 111 (InGa2)", "note": "Its form leaves a lasting rearrangement of the film.", "LAK": 0.15, "HSE06": 0.16}, {"member": "cell 5, site 144, O 161 (InGa2)", "note": "Its form leaves a lasting rearrangement of the film.", "HSE06": -0.2}, {"HSE06": -0.29}, {"member": "cell 6, site 131, O 119 (Ga2Zn)", "note": "Its form leaves a lasting rearrangement of the film.", "r²SCAN": -0.63, "LAK": -0.64}, {"member": "cell 6, site 136, O 104 (InGaZn2)", "LAK": -0.79, "HSE06": -0.81}, {"member": "cell 6, site 145, O 137 (InGa2)", "note": "Its form leaves a lasting rearrangement of the film.", "r²SCAN": 0.58, "LAK": 0.58, "HSE06": 0.62}, {"member": "cell 7, site 128, O 82 (Ga3)", "r²SCAN": -0.5, "LAK": -0.5}, {"member": "cell 7, site 161, O 102 (Ga3Zn)", "r²SCAN": 0.82, "LAK": 0.8}, {"r²SCAN": -0.32, "LAK": -0.32, "HSE06": -0.34}, {"member": "cell 7, site 89, O 86 (Ga3Zn)", "r²SCAN": 0.59, "LAK": 0.58, "HSE06": 0.58}, {"member": "cell 8, site 169, O 171 (In2Ga)", "r²SCAN": -1.23, "LAK": -1.24, "HSE06": -1.23}, {"member": "cell 8, site 73, O 79 (In2Ga2)", "r²SCAN": -0.05, "LAK": -0.06, "HSE06": -0.04}, {"member": "cell 8, site 82, O 135 (Ga2)", "r²SCAN": -0.6, "LAK": -0.59, "HSE06": -0.62}, {"member": "cell 8, site 91, O 159 (Ga3)", "r²SCAN": 0.2}]}, {"quantity": "the In 3d shift of a metal with a share of the trapped electrons at charge 0, with the hole, in eV", "methods_and_checks": ["Plane-wave PAW DFT in VASP 6.6.1, with the potentials In_d, Ga_d_GW, Zn, O and H, at 450 eV, in a periodic amorphous cell of about 72 metal atoms, made self-consistent at the one k-point (¼, ¼, ¼). Each run begins with a rough one in PBEsol, which in a charged cell gives a BRMIX warning, as it starts from neutral atoms. Every run is a single point at a structure that r²SCAN relaxed in our DFT code, in a cell that a learned potential had quenched. A defect's structure is a minimum from a search about one site. It needn't be the lowest there, nor its charge the stable one. The cell has one defect for about 100 O, and a uniform background cancels any charge. Its O are matched to the perfect film's by the least movement, which also names any vacant site, and a distance from the defect is from the nearest of that site and its H. r²SCAN and LAK are meta-GGAs, and HSE06 is a screened hybrid. A shift is a core electron's binding energy, as XPS sees it, less its element's mean in the perfect cell. An initial-state shift has no hole, and is that of the depth of r²SCAN's 1s level, for the metals too. A shift with the hole comes from the cost in total energy of taking an electron from one atom's O 1s, In 3d, Ga 2p or Zn 2p shell and out of the cell, while the valence electrons relax, without spin, and the atoms and the other core electrons are held. That cost less the 1s level's depth is set against its mean over eight O, or two atoms of that metal, drawn at random from the perfect cell, and the difference is added to the initial-state shift. A defect's cell is aligned with the perfect one on the levels of the half of the atoms that lie furthest from the defect. The atoms described are any hydroxyl's O, the nearest metal to any H on metal and, where electrons are trapped, the nearby metal or pair of metals whose spheres gain most s electrons in r²SCAN. Beside an H, those must also match the metals that hold the electrons in our DFT code. If that leaves no O or no metal, the most changed one is added, which is that within 4 Å whose 1s level the defect moves most, up or down. In, Ga and Zn count as bonded to O within 2.65, 2.35 and 2.5 Å, and to H within 2.45, 2.2 and 2.25, and H to O within 1.3. An initial-state shift can have the wrong sign beside a defect: in our first 450 or so defects, r²SCAN's hole added 0.4 to 1.0 eV at a hydroxyl, and took 0.3 to 1.0 eV from a metal with trapped electrons, 0.2 ± 0.1 from a hydride's metal and 0.1 ± 0.2 from an O beside a vacancy. Beside a charged defect that was alone, with no free carriers, the shifts would be roughly 0.2 eV higher for each positive charge and lower for each negative one, which can be 100% of them, and that isn't added. The few drawn atoms leave the zero of the shifts with a hole unsure by about 0.04 eV, or 8% of a shift of 0.5 eV. In five defects' cells, a cutoff of 600 eV or four k-points moved r²SCAN's shifts by at most 0.01 eV, or 2% of their mean size. Between gases, such shifts were within about 5% of those of PySCF with all electrons, though each metal had only two or three gases. No larger cell was tried, and no second code has repeated a film. Against hydroxyls' measured O 1s shifts in eight crystalline hydroxides and oxyhydroxides, r²SCAN's were 14% (0.16 eV) off on average, mostly too small, which passes our bar of 25%. LAK's and HSE06's were 12% off. In amorphous InGaZnO₄, ZnGa₂O₄ and ZnAl₂O₄, seven separations of O 1s from a metal's line, less the same in that metal's own oxide, were 92% (0.23 eV) off in r²SCAN, which misses that bar, though the sources themselves scatter by 0.1 to 0.3 eV. The shifts of metal–metal bonds in GaSe and InSe had the right sign and were 33% too small, but are too few for a test. No shift at a vacancy or a hydride was checked."], "members": [{"member": "cell 1, site 78, In 11 (4 O)", "note": "Its form leaves a lasting rearrangement of the film.", "r²SCAN": 0.06, "LAK": 0.1, "HSE06": 0.02}, {"member": "cell 2, site 131, In 0 (4 O)", "HSE06": -0.31}, {"member": "cell 3, site 134, In 3 (4 O)", "note": "Its form is shallow in r²SCAN, and may ionise in a larger cell. Its form leaves a lasting rearrangement of the film.", "r²SCAN": -1.21, "LAK": -1.15, "HSE06": -1.38}, {"member": "cell 4, site 159, In 1 (4 O)", "HSE06": 0.11}, {"member": "cell 5, site 136, In 11 (4 O)", "note": "Its form leaves a lasting rearrangement of the film.", "r²SCAN": -0.36, "LAK": -0.38, "HSE06": -0.4}, {"member": "cell 5, site 85, In 2 (4 O)", "LAK": -0.53, "HSE06": -0.59}, {"member": "cell 6, site 136, In 3 (4 O)", "r²SCAN": -0.49, "LAK": -0.45, "HSE06": -0.57}, {"member": "cell 7, site 161, In 10 (4 O)", "r²SCAN": -0.17, "LAK": -0.18, "HSE06": -0.23}, {"member": "cell 8, site 73, In 8 (5 O)", "r²SCAN": -0.16}, {"member": "cell 8, site 91, In 0 (3 O)", "r²SCAN": 0.09, "LAK": 0.11, "HSE06": 0.09}]}, {"quantity": "the In 3d shift of the most changed metal within 4 Å at charge +2, with the hole, in eV", "methods_and_checks": ["Plane-wave PAW DFT in VASP 6.6.1, with the potentials In_d, Ga_d_GW, Zn, O and H, at 450 eV, in a periodic amorphous cell of about 72 metal atoms, made self-consistent at the one k-point (¼, ¼, ¼). Each run begins with a rough one in PBEsol, which in a charged cell gives a BRMIX warning, as it starts from neutral atoms. Every run is a single point at a structure that r²SCAN relaxed in our DFT code, in a cell that a learned potential had quenched. A defect's structure is a minimum from a search about one site. It needn't be the lowest there, nor its charge the stable one. The cell has one defect for about 100 O, and a uniform background cancels any charge. Its O are matched to the perfect film's by the least movement, which also names any vacant site, and a distance from the defect is from the nearest of that site and its H. r²SCAN and LAK are meta-GGAs, and HSE06 is a screened hybrid. A shift is a core electron's binding energy, as XPS sees it, less its element's mean in the perfect cell. An initial-state shift has no hole, and is that of the depth of r²SCAN's 1s level, for the metals too. A shift with the hole comes from the cost in total energy of taking an electron from one atom's O 1s, In 3d, Ga 2p or Zn 2p shell and out of the cell, while the valence electrons relax, without spin, and the atoms and the other core electrons are held. That cost less the 1s level's depth is set against its mean over eight O, or two atoms of that metal, drawn at random from the perfect cell, and the difference is added to the initial-state shift. A defect's cell is aligned with the perfect one on the levels of the half of the atoms that lie furthest from the defect. The atoms described are any hydroxyl's O, the nearest metal to any H on metal and, where electrons are trapped, the nearby metal or pair of metals whose spheres gain most s electrons in r²SCAN. Beside an H, those must also match the metals that hold the electrons in our DFT code. If that leaves no O or no metal, the most changed one is added, which is that within 4 Å whose 1s level the defect moves most, up or down. In, Ga and Zn count as bonded to O within 2.65, 2.35 and 2.5 Å, and to H within 2.45, 2.2 and 2.25, and H to O within 1.3. An initial-state shift can have the wrong sign beside a defect: in our first 450 or so defects, r²SCAN's hole added 0.4 to 1.0 eV at a hydroxyl, and took 0.3 to 1.0 eV from a metal with trapped electrons, 0.2 ± 0.1 from a hydride's metal and 0.1 ± 0.2 from an O beside a vacancy. Beside a charged defect that was alone, with no free carriers, the shifts would be roughly 0.2 eV higher for each positive charge and lower for each negative one, which can be 100% of them, and that isn't added. The few drawn atoms leave the zero of the shifts with a hole unsure by about 0.04 eV, or 8% of a shift of 0.5 eV. In five defects' cells, a cutoff of 600 eV or four k-points moved r²SCAN's shifts by at most 0.01 eV, or 2% of their mean size. Between gases, such shifts were within about 5% of those of PySCF with all electrons, though each metal had only two or three gases. No larger cell was tried, and no second code has repeated a film. Against hydroxyls' measured O 1s shifts in eight crystalline hydroxides and oxyhydroxides, r²SCAN's were 14% (0.16 eV) off on average, mostly too small, which passes our bar of 25%. LAK's and HSE06's were 12% off. In amorphous InGaZnO₄, ZnGa₂O₄ and ZnAl₂O₄, seven separations of O 1s from a metal's line, less the same in that metal's own oxide, were 92% (0.23 eV) off in r²SCAN, which misses that bar, though the sources themselves scatter by 0.1 to 0.3 eV. The shifts of metal–metal bonds in GaSe and InSe had the right sign and were 33% too small, but are too few for a test. No shift at a vacancy or a hydride was checked."], "members": [{"member": "cell 2, site 164, In 9 (5 O)", "r²SCAN": 0.25, "LAK": 0.24, "HSE06": 0.33}, {"member": "cell 2, site 75, In 11 (5 O)", "r²SCAN": 0.4, "LAK": 0.4, "HSE06": 0.47}, {"member": "cell 4, site 159, In 1 (5 O)", "note": "Its form leaves a lasting rearrangement of the film.", "r²SCAN": 0.18, "LAK": 0.17, "HSE06": 0.2}, {"member": "cell 5, site 136, In 4 (5 O)", "r²SCAN": -0.09, "HSE06": -0.08}, {"member": "cell 8, site 91, In 0 (5 O)", "r²SCAN": 0.7, "HSE06": 0.78}]}, {"quantity": "the Zn 2p shift of the most changed metal within 4 Å at charge +2, with the hole, in eV", "methods_and_checks": ["Plane-wave PAW DFT in VASP 6.6.1, with the potentials In_d, Ga_d_GW, Zn, O and H, at 450 eV, in a periodic amorphous cell of about 72 metal atoms, made self-consistent at the one k-point (¼, ¼, ¼). Each run begins with a rough one in PBEsol, which in a charged cell gives a BRMIX warning, as it starts from neutral atoms. Every run is a single point at a structure that r²SCAN relaxed in our DFT code, in a cell that a learned potential had quenched. A defect's structure is a minimum from a search about one site. It needn't be the lowest there, nor its charge the stable one. The cell has one defect for about 100 O, and a uniform background cancels any charge. Its O are matched to the perfect film's by the least movement, which also names any vacant site, and a distance from the defect is from the nearest of that site and its H. r²SCAN and LAK are meta-GGAs, and HSE06 is a screened hybrid. A shift is a core electron's binding energy, as XPS sees it, less its element's mean in the perfect cell. An initial-state shift has no hole, and is that of the depth of r²SCAN's 1s level, for the metals too. A shift with the hole comes from the cost in total energy of taking an electron from one atom's O 1s, In 3d, Ga 2p or Zn 2p shell and out of the cell, while the valence electrons relax, without spin, and the atoms and the other core electrons are held. That cost less the 1s level's depth is set against its mean over eight O, or two atoms of that metal, drawn at random from the perfect cell, and the difference is added to the initial-state shift. A defect's cell is aligned with the perfect one on the levels of the half of the atoms that lie furthest from the defect. The atoms described are any hydroxyl's O, the nearest metal to any H on metal and, where electrons are trapped, the nearby metal or pair of metals whose spheres gain most s electrons in r²SCAN. Beside an H, those must also match the metals that hold the electrons in our DFT code. If that leaves no O or no metal, the most changed one is added, which is that within 4 Å whose 1s level the defect moves most, up or down. In, Ga and Zn count as bonded to O within 2.65, 2.35 and 2.5 Å, and to H within 2.45, 2.2 and 2.25, and H to O within 1.3. An initial-state shift can have the wrong sign beside a defect: in our first 450 or so defects, r²SCAN's hole added 0.4 to 1.0 eV at a hydroxyl, and took 0.3 to 1.0 eV from a metal with trapped electrons, 0.2 ± 0.1 from a hydride's metal and 0.1 ± 0.2 from an O beside a vacancy. Beside a charged defect that was alone, with no free carriers, the shifts would be roughly 0.2 eV higher for each positive charge and lower for each negative one, which can be 100% of them, and that isn't added. The few drawn atoms leave the zero of the shifts with a hole unsure by about 0.04 eV, or 8% of a shift of 0.5 eV. In five defects' cells, a cutoff of 600 eV or four k-points moved r²SCAN's shifts by at most 0.01 eV, or 2% of their mean size. Between gases, such shifts were within about 5% of those of PySCF with all electrons, though each metal had only two or three gases. No larger cell was tried, and no second code has repeated a film. Against hydroxyls' measured O 1s shifts in eight crystalline hydroxides and oxyhydroxides, r²SCAN's were 14% (0.16 eV) off on average, mostly too small, which passes our bar of 25%. LAK's and HSE06's were 12% off. In amorphous InGaZnO₄, ZnGa₂O₄ and ZnAl₂O₄, seven separations of O 1s from a metal's line, less the same in that metal's own oxide, were 92% (0.23 eV) off in r²SCAN, which misses that bar, though the sources themselves scatter by 0.1 to 0.3 eV. The shifts of metal–metal bonds in GaSe and InSe had the right sign and were 33% too small, but are too few for a test. No shift at a vacancy or a hydride was checked."], "members": [{"member": "cell 3, site 134, Zn 63 (4 O)", "note": "Its form leaves a lasting rearrangement of the film.", "r²SCAN": 0.48, "LAK": 0.49, "HSE06": 0.53}, {"member": "cell 4, site 108, Zn 63 (4 O)", "note": "Its form leaves a lasting rearrangement of the film.", "HSE06": 0.76}, {"note": "Its form leaves a lasting rearrangement of the film.", "r²SCAN": 0.15, "LAK": 0.17, "HSE06": 0.16}, {"member": "cell 5, site 144, Zn 68 (4 O)", "note": "Its form leaves a lasting rearrangement of the film. Its form lies over another that a wider search found at its site.", "r²SCAN": 1.03, "LAK": 1.04, "HSE06": 1.12}, {"note": "Its form leaves a lasting rearrangement of the film. Its form lies over another that a wider search found at its site."}, {"r²SCAN": 0.49, "LAK": 0.5, "HSE06": 0.53}, {"member": "cell 8, site 169, Zn 71 (5 O)", "note": "Its form leaves a lasting rearrangement of the film.", "LAK": -0.18}, {"member": "cell 8, site 73, Zn 65 (3 O)"}]}, {"quantity": "the Zn 2p shift of a metal with a share of the trapped electrons at charge 0, with the hole, in eV", "methods_and_checks": ["Plane-wave PAW DFT in VASP 6.6.1, with the potentials In_d, Ga_d_GW, Zn, O and H, at 450 eV, in a periodic amorphous cell of about 72 metal atoms, made self-consistent at the one k-point (¼, ¼, ¼). Each run begins with a rough one in PBEsol, which in a charged cell gives a BRMIX warning, as it starts from neutral atoms. Every run is a single point at a structure that r²SCAN relaxed in our DFT code, in a cell that a learned potential had quenched. A defect's structure is a minimum from a search about one site. It needn't be the lowest there, nor its charge the stable one. The cell has one defect for about 100 O, and a uniform background cancels any charge. Its O are matched to the perfect film's by the least movement, which also names any vacant site, and a distance from the defect is from the nearest of that site and its H. r²SCAN and LAK are meta-GGAs, and HSE06 is a screened hybrid. A shift is a core electron's binding energy, as XPS sees it, less its element's mean in the perfect cell. An initial-state shift has no hole, and is that of the depth of r²SCAN's 1s level, for the metals too. A shift with the hole comes from the cost in total energy of taking an electron from one atom's O 1s, In 3d, Ga 2p or Zn 2p shell and out of the cell, while the valence electrons relax, without spin, and the atoms and the other core electrons are held. That cost less the 1s level's depth is set against its mean over eight O, or two atoms of that metal, drawn at random from the perfect cell, and the difference is added to the initial-state shift. A defect's cell is aligned with the perfect one on the levels of the half of the atoms that lie furthest from the defect. The atoms described are any hydroxyl's O, the nearest metal to any H on metal and, where electrons are trapped, the nearby metal or pair of metals whose spheres gain most s electrons in r²SCAN. Beside an H, those must also match the metals that hold the electrons in our DFT code. If that leaves no O or no metal, the most changed one is added, which is that within 4 Å whose 1s level the defect moves most, up or down. In, Ga and Zn count as bonded to O within 2.65, 2.35 and 2.5 Å, and to H within 2.45, 2.2 and 2.25, and H to O within 1.3. An initial-state shift can have the wrong sign beside a defect: in our first 450 or so defects, r²SCAN's hole added 0.4 to 1.0 eV at a hydroxyl, and took 0.3 to 1.0 eV from a metal with trapped electrons, 0.2 ± 0.1 from a hydride's metal and 0.1 ± 0.2 from an O beside a vacancy. Beside a charged defect that was alone, with no free carriers, the shifts would be roughly 0.2 eV higher for each positive charge and lower for each negative one, which can be 100% of them, and that isn't added. The few drawn atoms leave the zero of the shifts with a hole unsure by about 0.04 eV, or 8% of a shift of 0.5 eV. In five defects' cells, a cutoff of 600 eV or four k-points moved r²SCAN's shifts by at most 0.01 eV, or 2% of their mean size. Between gases, such shifts were within about 5% of those of PySCF with all electrons, though each metal had only two or three gases. No larger cell was tried, and no second code has repeated a film. Against hydroxyls' measured O 1s shifts in eight crystalline hydroxides and oxyhydroxides, r²SCAN's were 14% (0.16 eV) off on average, mostly too small, which passes our bar of 25%. LAK's and HSE06's were 12% off. In amorphous InGaZnO₄, ZnGa₂O₄ and ZnAl₂O₄, seven separations of O 1s from a metal's line, less the same in that metal's own oxide, were 92% (0.23 eV) off in r²SCAN, which misses that bar, though the sources themselves scatter by 0.1 to 0.3 eV. The shifts of metal–metal bonds in GaSe and InSe had the right sign and were 33% too small, but are too few for a test. No shift at a vacancy or a hydride was checked."], "members": [{"r²SCAN": 0.49, "LAK": 0.48, "HSE06": 0.47}, {"r²SCAN": -0.35}, {"member": "cell 5, site 144, Zn 68 (3 O)", "note": "Its form leaves a lasting rearrangement of the film.", "r²SCAN": 0.5, "LAK": 0.45, "HSE06": 0.49}, {"member": "cell 7, site 161, Zn 62 (3 O)", "r²SCAN": 0.07, "LAK": 0.01, "HSE06": 0.03}]}]}